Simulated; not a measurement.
{"formula": "Pu2H2Br3Cl", "space_group": "P3m1", "property": "effective masses", "method": {"name": "r²SCAN+rVV10 without spin–orbit coupling or phonons, as the bare bands' conductivity masses, averaged over each edge's carriers at 300 K", "program": "The DFT code and BoltzTraP2 26.3.1"}, "notes": ["A carrier's mass is the harmonic mean over directions.", "The distance to the next band is the least at one k-point, among the states within 0.1 eV of the edge.", "The masses are averaged over magnetic domains.", "The moments are held in their order, which a real crystal may have lost at 300 K. Another order, even of nearly the same energy, can halve or double a heavy mass.", "Values are capped at 50 mₑ. A heavier mass is only rough, and the interpolation's noise can make it far too light.", "In reality an actinide's 5f bands are much changed by spin–orbit coupling and by correlation, which are left out, so the figures for any edge that is made of them are only a rough guide.", "The remaining notes are on the crystal's structure and ground state.", "A partly filled 5f shell has several states in r²SCAN, and a calculation can end in one that is up to 0.1 eV per atom above the lowest, with another gap and another ranking of the magnetic orders.", "r²SCAN puts the filled 5f levels of plutonium too high and the empty ones too low, so the real gap may be much wider than r²SCAN's, as it was by 1.5 to 2 eV in our tests of three dioxides.", "r²SCAN+rVV10 can choose the wrong magnetic order, or give one to a crystal that really has none."], "caution": "Some of these results are doubtful; see the notes after them.", "values": {"electron_mass_mₑ": 22, "electron_masses_by_direction_mₑ": {"in the ab plane": 15, "along c": "over 50"}, "electron_density_of_states_mass_mₑ": 9.9, "effective_density_of_conduction_states_at_300_K_per_cm3": 7.8e+20, "distance_to_the_next_conduction_band_of_its_spin_eV": 0.02, "hole_mass_mₑ": "over 50", "hole_masses_by_direction_mₑ": {"in the ab plane": "over 50", "along c": "over 50"}, "hole_density_of_states_mass_mₑ": 23, "effective_density_of_valence_states_at_300_K_per_cm3": 2.8e+21, "distance_to_the_next_valence_band_of_its_spin_eV": 0.03}, "structure": {"cell": {"a": 3.919, "c": 13.688}, "sites": [["Pu", "1a", 0, 0, 0], ["Pu", "1a", 0, 0, 0.4877], ["H", "1b", "1/3", "2/3", 0.4898], ["H", "1c", "2/3", "1/3", 1.0016], ["Br", "1b", "1/3", "2/3", 0.1422], ["Br", "1b", "1/3", "2/3", 0.858], ["Br", "1c", "2/3", "1/3", 0.6308], ["Cl", "1c", "2/3", "1/3", 0.3608]], "relaxed_in": "r²SCAN+rVV10", "starting_structure": "a calculated one from the Open Quantum Materials Database"}, "ground_state": {"method": "r²SCAN+rVV10", "program": "dft", "energy_above_hull_meV_per_atom": 0, "magnetic_order": "antiferromagnetic", "kind_of_order_is_decided_in_this_method": false}, "notes_on_the_results": {"notes": ["Electrons: 15.0 mₑ in the ab plane and 9100 along c, with a harmonic mean of 22.4. Their density-of-states mass, with all bands and valleys, is 9.89 mₑ. At the edge's own wavevector, the next band of its spin lies 0.16 eV higher. Among the states within 0.1 eV of the edge, that vertical distance falls to about 0.02 eV.", "Holes: 67 mₑ in the ab plane and 22000 along c, with a harmonic mean of 100. Their density-of-states mass, with all bands and valleys, is 22.9 mₑ. At the edge's own wavevector, the next band of its spin lies 0.08 eV lower. Among the states within 0.1 eV of the edge, that vertical distance falls to about 0.03 eV.", "The gap of these bands, 0.60 eV, is well under HSE06's, 3.01, so their edges may be other states than the real ones, or have other shapes.", "The magnetic cell is twice as large as the crystal's primitive cell. That folds the bands, so the next band can be the same one, brought from another wavevector.", "The remaining notes are on the crystal's structure and ground state.", "The ground state's moments on plutonium are the spins alone, without the orbital moments that spin–orbit coupling brings. The real moments on plutonium, and their order, may be quite different, or they may vanish.", "The magnetic order is undecided, since the lowest states are too close to rank with confidence.", "The gap depends on the order: in r²SCAN+rVV10 and on the same k-points, another state, with a net moment of 10.0 μB per formula unit, has a gap that is 0.15 eV narrower.", "In its magnetic order, a distortion shifts atoms by up to 0.01 Å, which is averaged out in the structure that is given."], "on_the_method": {"known_error": "We have no test on magnets or on bands as narrow as its electrons' and holes', whose masses depend strongly on the functional, and whose real carriers often hop as small polarons."}}, "run_times": {"this_property": ["r²SCAN+rVV10 single point with band energies, 4 runs (16 atoms, 144 k-points, spin-polarised): from 2.3 min (bands at 40 k-points) to 9.1 min (bands at 320 k-points) on 16 vCPUs (Intel Xeon), summing to 20 min.", "BoltzTraP2, band interpolation and Boltzmann transport (16 atoms, 18 bands, 49 irreducible k-points): 5 s on 4 vCPUs (Intel Xeon).", "Together these used 5.4 vCPU-hours."]}}